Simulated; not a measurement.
{"formula": "Zr6InGa", "space_group": "P4/mmm", "property": "relaxed structure and formation energy", "method": {"name": "r²SCAN", "program": "dft", "known_error": "On alloys and other crystals with few anions or none in our tests, it missed measured formation enthalpies by 0.05 eV per atom and volumes by 1.5% on average. Its competing phases and elements may have used one too. Put on one zero, their energies agreed within 0.13 meV per atom in nine of ten, but about one magnetic run in fifty ended in another state."}, "notes": ["A learned potential took the relaxation's first steps, and DFT finished it. No distortion of lower symmetry was looked for, except any that an order of spins or orbitals brings, so the crystal may be unstable against one.", "The hull is built from a list of measured and predicted phases of these elements, in the same method. Most of those were relaxed by a learned potential and then loosely by DFT, which in a few left the potential's cell as it was.", "In our tests the cohesive energies of 22 transition metals missed by 0.4 eV per atom on average, and a compound carries its elements' errors in proportion.", "The states at the Fermi level are averaged over about 0.1 eV.", "A label such as Zr1 counts that element's sites, in the structure's order.", "The formation energy is relative to ω-Zr (lower in r²SCAN than its usual form), tetragonal In and α-Ga.", "Our list of phases has no other structure of this formula, so none was compared."], "values": {"formation_energy_eV_per_atom": -0.322, "energy_above_hull_meV_per_atom": 25, "cohesive_energy_eV_per_atom": 5.24, "band_gap_eV": 0.0, "states_at_fermi_level_per_eV_per_atom": 0.68, "unenhanced_sommerfeld_coefficient_mJ_per_K2_per_mol_of_atoms": 1.61, "density_g_per_cm3": 7.1, "volume_Å3_per_atom": 21.38, "magnetic_order": "none", "dimensions_of_bonding": 3, "is_polar": false, "nearest_neighbours_Å": {"Zr–Ga": 3.07, "Zr–Zr": 3.07, "Zr–In": 3.12}, "neighbours": {"Zr1": "4 In at 3.12 Å and 8 Zr at 3.17 Å [cuboctahedron]", "Zr2": "8 Zr at 3.07 Å and 4 Ga at 3.12 Å [cuboctahedron]", "Zr3": "8 Zr (2 at 3.07, 4 at 3.12 and 2 at 3.17 Å), 2 Ga at 3.07 Å and 2 In at 3.17 Å [cuboctahedron]", "In": "12 Zr (4 at 3.12 and 8 at 3.17 Å) [cuboctahedron]", "Ga": "12 Zr (8 at 3.07 and 4 at 3.12 Å) [cuboctahedron]"}, "lowest_mixture_of_other_formulas": [{"formula": "Zr3In", "space_group": "Pm-3m", "share_of_atoms": 0.5, "formation_energy_eV_per_atom": -0.298, "structure_is_from": "the Materials Project"}, {"formula": "Zr2Ga", "space_group": "I4/mcm", "share_of_atoms": 0.375, "formation_energy_eV_per_atom": -0.53, "structure_is_from": "the Materials Project"}, {"formula": "Zr", "share_of_atoms": 0.125}], "energy_above_that_mixture_meV_per_atom": 25}, "structure": {"cell": {"a": 4.407, "c": 8.808}, "sites": [["Zr", "1a", 0, 0, 0], ["Zr", "1b", 0, 0, 0.5], ["Zr", "4i", 0, 0.5, 0.258], ["In", "1c", 0.5, 0.5, 0], ["Ga", "1d", 0.5, 0.5, 0.5]], "relaxed_in": "r²SCAN", "before_relaxation": {"source": "a calculated one from the Alexandria database", "space_group": "P4/mmm", "cell": {"a": 4.423, "c": 8.828}, "sites": [["Zr", "1a", 0, 0, 0], ["Zr", "1b", 0, 0, 0.5], ["Zr", "4i", 0, 0.5, 0.258], ["In", "1c", 0.5, 0.5, 0], ["Ga", "1d", 0.5, 0.5, 0.5]]}}, "notes_on_the_results": {"notes": ["The relaxed crystal is itself among the listed phases, one from Alexandria.", "No lower state came from starting with parallel or opposed spins."]}, "run_times": {"relaxation_and_ground_state": ["The learned potential PET-MAD, first guess at the structure, which DFT may not use (8 atoms): 11 s on 4 vCPUs (Intel Xeon).", "r²SCAN single point, 16 runs (8 atoms): from 7 s (192 k-points, light settings) to 20 s (192 k-points, spin-polarised, light settings) on 4 vCPUs (AMD EPYC), summing to 3.7 min.", "r²SCAN relaxation (8 atoms, 216 k-points, 4 steps): 14 s on 4 vCPUs (AMD EPYC).", "r²SCAN single point with band energies (8 atoms, 294 k-points, bands at 144 k-points): 12 s on 16 vCPUs (AMD EPYC).", "Together these used 20 vCPU-minutes."]}}